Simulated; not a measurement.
{"formula": "Mg2Ni3Zn", "space_group": "R-3m", "property": "orbital make-up of the electronic states", "method": {"name": "r²SCAN, with Löwdin's projections of the states", "program": "our DFT code", "known_error": "In our tests on 61 crystals, our DFT code and VASP agreed within 0.05 eV on a centre and 1 point on a share nine times in ten, but another choice of orbitals often changes a share by 10 to 60% of itself, and typically moves a centre by 0.1 eV, or by 0.3 for an early metal's d and 0.7 for a metal's p."}, "notes": ["Our DFT code projects the states on free atoms' orbitals, made orthogonal by Löwdin's method, and our own script averages over energy, so counts and shares are approximate.", "A shell's centre is the mean energy of the middle 80% of its filled states, over all its element's atoms, and its marks are the means around their 10% and 90% points. Its count includes its share of the bonds, so a formally empty shell has one too.", "In our tests against measurement (in arXiv:1505.05245 and arXiv:2007.11150), r²SCAN put the d states of Zn and Cd 1.6 to 3.2 eV too high.", "Energies are from the Fermi level, and states are counted down to −12 eV, or −17 for Zn 3d. A shell may have gaps between its marks, so its centre is a mean and needn't be a level. Weight in a distant band can pull a mark far out, and the centre too.", "Densities of states are of both spins, and are converged to about 5%, except beside narrow peaks and in dips. Those at the Fermi level are averaged over about 0.1 eV, so beside a steep edge they take in its tail.", "The rest of the states lies in shells that aren't named, such as most elements' outer s, or in no orbital, as between the atoms. Most metals' empty p shells aren't projected on, so their neighbours' counts and shares take in part of that weight."], "values": {"filled_shells": {"Ni 3d": {"electrons_per_atom": 9.0, "centre_eV": -1.63, "lower_mark_eV": -3.0, "upper_mark_eV": -0.5}, "Zn 3d": {"electrons_per_atom": 10.0, "centre_eV": -7.4, "lower_mark_eV": -7.5, "upper_mark_eV": -7.2}}, "states_at_the_fermi_level_per_eV_per_atom": 0.73, "mean_states_per_eV_per_atom_in_ranges_from_the_fermi_level": {"−1.5 to 0 eV": 1.55, "−0.3 to 0 eV": 0.86, "0 to 0.3 eV": 0.55, "0 to 1.5 eV": 0.42}, "shares_at_the_fermi_level_percent": {"Ni 3d": 60, "Zn 3d": 1, "the rest": 39}, "states_at_the_fermi_level_per_eV_per_atom_of_its_element": {"Ni 3d": 0.89, "Zn 3d": 0.023}}, "structure": {"cell": {"a": 4.91, "c": 11.592}, "sites": [["Mg", "6c", 0, 0, 0.3767], ["Ni", "9d", 0.5, 0, 0.5], ["Zn", "3a", 0, 0, 0]], "relaxed_in": "r²SCAN", "starting_structure": "a calculated one from the Alexandria database"}, "ground_state": {"method": "r²SCAN", "program": "our DFT code", "energy_above_hull_meV_per_atom": 5, "magnetic_order": "none"}, "notes_on_the_results": {"notes": ["Within 1.5 eV of the Fermi level the density of states, per eV and atom and averaged over about 0.1 eV, is highest (2.46) at −0.65 eV. It stays above half of that from −2.58 to −0.48 eV, which reaches beyond those 1.5 eV. Within 1.5 eV of the Fermi level it is lowest (0.31) at +0.45 eV."]}, "run_times": {"this_property": ["Our DFT code, r²SCAN single point with density of states (6 atoms, 9×9×9 k-mesh, 17×17×17 k-mesh for the density of states): 11 s on 16 vCPUs (AMD EPYC)."]}}